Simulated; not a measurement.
{"formula": "Y2Ru", "space_group": "P-62m", "property": "relaxed structure and formation energy", "method": {"name": "r²SCAN", "program": "dft", "known_error": "On alloys and other crystals with few anions or none in our tests, it missed measured formation enthalpies by 0.05 eV per atom and volumes by 1.5% on average. Its competing phases and elements may have used any of our builds. Put on one zero, their energies agreed within 0.13 meV per atom in nine of ten, but about one magnetic run in fifty ended in another state."}, "notes": ["A learned potential took the relaxation's first steps, and DFT finished it. No distortion of lower symmetry was looked for, except any that an order of spins or orbitals brings, so the crystal may be unstable against one.", "The hull is built from a list of measured and predicted phases of these elements, in the same method. Most of those were relaxed by a learned potential and then loosely by DFT, which in a few left the potential's cell as it was.", "In our tests the cohesive energies of 22 transition metals missed by 0.4 eV per atom on average, and a compound carries its elements' errors in proportion.", "The states at the Fermi level are averaged over about 0.1 eV.", "A label such as Y1 counts that element's sites, in the structure's order.", "The formation energy is relative to hcp Y (ferromagnetic in r²SCAN, unlike the real metal; the moments lower that metal by about 40 meV per Y atom) and hcp Ru."], "structure": {"cell": {"a": 7.645, "c": 4.24}, "sites": [["Y", "3f", 0.4128, 0, 0], ["Y", "3g", 0.7431, 0, 0.5], ["Ru", "1a", 0, 0, 0], ["Ru", "2d", "1/3", "2/3", 0.5]], "relaxed_in": "r²SCAN", "before_relaxation": {"source": "a calculated one from the Alexandria database", "space_group": "P-62m", "cell": {"a": 7.685, "c": 4.237}, "sites": [["Y", "3f", 0.4114, 0, 0], ["Y", "3g", 0.7431, 0, 0.5], ["Ru", "1a", 0, 0, 0], ["Ru", "2d", "1/3", "2/3", 0.5]]}}, "values": {"formation_energy_eV_per_atom": -0.267, "energy_above_hull_meV_per_atom": 61, "cohesive_energy_eV_per_atom": 5.11, "band_gap_eV": 0.0, "states_at_fermi_level_per_eV_per_atom": 0.25, "unenhanced_sommerfeld_coefficient_mJ_per_K2_per_mol_of_atoms": 0.6, "density_g_per_cm3": 6.47, "volume_Å3_per_atom": 23.85, "magnetic_order": "none", "dimensions_of_bonding": 3, "is_polar": false, "nearest_neighbours_Å": {"Y–Ru": 2.89}, "neighbours": {"Y1": "5 Ru (4 at 3.13 and 1 at 3.16 Å) and 6 Y (2 at 3.30 and 4 at 3.48 Å)", "Y2": "4 Ru at 2.89 Å and 8 Y (2 at 3.30, 2 at 3.40 and 4 at 3.48 Å)", "Ru1": "9 Y (6 at 2.89 and 3 at 3.16 Å) [tricapped trigonal prism]", "Ru2": "9 Y (3 at 2.89 and 6 at 3.13 Å) [tricapped trigonal prism]"}, "lowest_mixture_of_other_formulas": [{"formula": "Y7Ru3", "space_group": "Pnma", "share_of_atoms": 0.667, "formation_energy_eV_per_atom": -0.326, "structure_is_by_analogy": true}, {"formula": "Y3Ru2", "space_group": "I4/mmm", "share_of_atoms": 0.333, "formation_energy_eV_per_atom": -0.331, "structure_is_by_analogy": true}], "energy_above_that_mixture_meV_per_atom": 61}, "notes_on_the_results": {"notes": ["Another structure of this formula, one from Alexandria in space group I4/mcm, lies 30 meV per atom below the crystal. That structure has a formation energy of −0.297 eV per atom and 24.5 Å³ per atom, and is listed with 6 atoms in its primitive cell. On its own mesh of k-points, that structure's gap is zero in r²SCAN.", "No lower state came from starting with parallel or opposed spins.", "It has no gap, as the valence and conduction bands overlap, by at least 0.40 eV."]}, "run_times": {"relaxation_and_ground_state": ["The learned potential PET-MAD, first guess at the structure, which DFT may not use (9 atoms): 11 s on 4 vCPUs (AMD EPYC).", "r²SCAN single point, 9 runs (9 atoms): from 14 s (225 k-points, light settings) to 34 s (225 k-points, spin-polarised, light settings) on 4 vCPUs (Intel Xeon), summing to 3.8 min.", "r²SCAN single point, 3 runs (18 atoms, spin-polarised, light settings): from 23 s (5×5×5 k-mesh) to 60 s (162 k-points) on 16 vCPUs (Intel Xeon), summing to 1.8 min.", "r²SCAN relaxation (9 atoms, 225 k-points, 5 steps): 33 s on 4 vCPUs (Intel Xeon).", "r²SCAN single point with band energies, 2 runs (9 atoms, 225 k-points): 8 s (bands at 120 k-points) and 23 s (bands at 321 k-points) on 16 vCPUs.", "r²SCAN single point with band energies, 2 runs (9 atoms, 225 k-points): 21 s (bands at 6 k-points) and 22 s (bands at 9 k-points) on 4 vCPUs (Intel Xeon).", "Together these used 58 vCPU-minutes."]}}